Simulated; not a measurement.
{"formula": "Na3PuTi2Te6", "space_group": "C2/m", "property": "plasma frequency and Fermi velocity", "method": {"name": "r²SCAN+rVV10", "program": "The DFT code and BoltzTraP2 26.3.1", "known_error": "In our tests on 28 metals, its plasma frequencies missed the measured ones by 13% in the median and were mostly too high, most of all in the magnets Fe and FeSn, at 1.7 and 2.6 times the measured."}, "notes": ["BoltzTraP2 interpolated the bands from 504 irreducible k-points. The sums over the Fermi surface are at 300 K, without spin–orbit coupling. The plasma frequency is Drude's, unscreened. All electrons are taken to have one mean free path λ, which isn't calculated. Correlations that make electrons heavier are left out.", "In reality an actinide's 5f bands are much changed by spin–orbit coupling and by correlation, which are left out, so these figures are only a rough guide wherever those bands reach the Fermi level.", "These are the figures of the magnetic order that is given, and can change much with that order.", "The remaining notes are on the crystal's structure and ground state.", "A partly filled 5f shell has several states in r²SCAN, and a calculation can end in one that is up to 0.1 eV per atom above the lowest, with another gap and another ranking of the magnetic orders. In our tests, r²SCAN's volumes for metals with moments on plutonium ran from 6% too small to 10% too large.", "The ground state's moments on plutonium are the spins alone, without the orbital moments that spin–orbit coupling brings. The real moments on plutonium, and their order, may be quite different, and in many such metals they vanish.", "DFT can miss strong correlation in the 5f bands of plutonium, so the real states at the Fermi level may be quite different.", "r²SCAN+rVV10 can give a metal moments that are too large, or that the real one lacks, and can choose the wrong order."], "caution": "Some of these results are doubtful; see the notes after them.", "values": {"plasma_frequency_eV": 0.18, "rms_fermi_velocity_1e5_m_per_s": 1.24, "resistivity_times_mean_free_path_1e-16_ohm_m2": null, "lowest_plasma_frequency_eV": 0.09, "highest_plasma_frequency_eV": 0.26, "resistivity_times_mean_free_path_along_best_axis_1e-16_ohm_m2": null, "resistivity_times_mean_free_path_along_worst_axis_1e-16_ohm_m2": null, "spin_polarisation_of_current_percent": 100}, "structure": {"cell": {"a": 7.344, "b": 12.612, "c": 7.786, "beta": 107.99}, "sites": [["Na", "2a", 0, 0, 0], ["Na", "4g", 0, 0.3451, 0], ["Pu", "2d", 0, 0.5, 0.5], ["Ti", "4h", 0, 0.1714, 0.5], ["Te", "4i", 0.2125, 0, 0.7175], ["Te", "8j", 0.2406, 0.1776, 0.2746]], "relaxed_in": "r²SCAN+rVV10", "starting_structure": "a calculated one from the Alexandria database"}, "ground_state": {"method": "r²SCAN+rVV10", "program": "dft", "energy_above_hull_meV_per_atom": 18, "magnetic_order": "ferromagnetic", "kind_of_order_is_decided_in_this_method": false}, "notes_on_the_results": {"notes": ["The plasma frequency is 0.26 eV at 7° from a, 0.16 along b and 0.09 at 7° from the normal to the ab plane, with a root mean square of 0.18.", "The resistivity times λ is 1200 × 10⁻¹⁶ Ω m² at 7° from a, 2500 along b and 6300 at 7° from the normal to the ab plane, with a harmonic mean of 2100. A product of over 999 isn't given as a value, since it is only rough, and the k-mesh's noise can make it far too low.", "The mean plasma frequency is 0.18 eV for the majority spin and 0.00 eV for the minority spin, which add in squares. In these sums the two spins have 0.02 and 0.00 states per eV and atom. With one relaxation time, the current's spin polarisation is 100%, in favour of the majority spin.", "A plasma frequency under 0.2 eV may be mostly the k-mesh's noise.", "In this method it has few carriers, whose number rests on a slight overlap of the bands, so these figures are only rough.", "The remaining notes are on the crystal's structure and ground state.", "The magnetic order is undecided, since the lowest states are too close to rank with confidence.", "The ground state's bands, in r²SCAN+rVV10, touch or overlap only slightly, and that functional can close a real gap.", "Spin–orbit coupling takes the ground state's density of states at the Fermi level from 0.05 to 0.35 per eV per atom."]}, "run_times": {"this_property": ["r²SCAN+rVV10 single point with band energies, 5 runs (12 atoms, 288 k-points, spin-polarised): from 4.0 min (bands at 75 k-points) to 10 min (bands at 504 k-points) on 16 vCPUs (Intel Xeon), summing to 37 min.", "BoltzTraP2, band interpolation and Boltzmann transport, 3 runs (12 atoms, 8 bands): from 3 s (504 irreducible k-points) to 5 s (185 irreducible k-points) on 4 vCPUs, summing to 12 s.", "Together these used 9.9 vCPU-hours."]}}